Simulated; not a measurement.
{"material": "amorphous Si₆₇P₂₈K₅ oxide", "nominal_atomic_percent": {"K": 1.63, "O": 67.37, "P": 9.14, "Si": 21.86}, "how_its_cells_were_made": "The learned potential PET-MAD-S 1.6 cooled 6 melts of about 100 atoms (starting temperature 4100 to 4500 K) at 90 to 99 K/ps, with its pressure corrected to DFT's, to 45% of their starting temperature, and then to 300 K in a few ps. VASP, in r²SCAN+rVV10 without spin, then relaxed each glass's atoms and volume at 0 K. Springs kept the hot anions from pairing. So fast a quench leaves more disorder than a real glass has, and the composition may really crystallise or unmix.", "cell": "Number 1 of 6. One cell's values scatter about the glass's.", "atoms_in_the_cell": {"K": 1, "O": 67, "P": 9, "Si": 22}, "structure": {"method": "A learned potential's quench, last relaxed in r²SCAN+rVV10 by our DFT code.", "cubic_cell_side_angstrom": 11.907, "positions_angstrom": {"K": [[1.92, 8.61, 11.34]], "O": [[10.09, 5.1, 5.49], [8.96, 3.09, 7.8], [6.93, 11.54, 2.14], [6.33, 8.46, 5.51], [9.92, 4.64, 9.63], [8.93, 1.48, 3.6], [3.99, 9.87, 10.36], [10.81, 5.36, 2.98], [6.29, 1.53, 3.85], [7.65, 10.28, 6.78], [6.57, 7.46, 3.31], [1.89, 3.08, 2.54], [7.88, 6.55, 5.23], [5.14, 5.1, 10.93], [7.55, 3.52, 2.71], [0.56, 4.18, 4.57], [1.8, 1.88, 4.9], [2.25, 0.63, 1.73], [0.29, 4.41, 10.67], [2.16, 5.71, 6.86], [5.58, 0.87, 7.1], [7.45, 8.35, 0.85], [0.6, 7.66, 7.34], [3.91, 7.11, 11.86], [2.2, 2.78, 9.94], [2.98, 10.12, 1.84], [4.98, 10.32, 6.76], [4.37, 0.07, 2.94], [8.48, 6.24, 2.06], [8.53, 8.81, 4.22], [8.54, 5.67, 7.6], [0.03, 5.34, 8.26], [10.66, 6.42, 0.64], [10.82, 8.75, 11.52], [6.2, 10.89, 4.54], [10.24, 10.94, 7.05], [10.03, 7.52, 6.5], [7.77, 11.48, 11.53], [0.77, 11.64, 6.14], [11.64, 9.35, 5.49], [5.93, 11.37, 9.67], [9.54, 4.05, 1.07], [1.93, 6.8, 9.26], [10.66, 11.64, 4.53], [5.39, 2.65, 10.36], [7.61, 9.33, 10.16], [8.34, 0.84, 6.65], [3.35, 0.18, 6.13], [8.47, 11.47, 8.96], [3.6, 2.52, 0.54], [0.94, 2.4, 0.19], [3.9, 0.46, 10.76], [2.17, 11.36, 3.91], [10.33, 2.14, 5.69], [5.78, 1.14, 0.48], [7.12, 3.85, 0.1], [0.05, 6.81, 4.85], [8.3, 1.68, 0.96], [7.86, 3.07, 5.37], [7.29, 4.33, 9.46], [11.58, 2.05, 9.92], [11.21, 6.66, 10.19], [5.99, 6.22, 1.09], [8.89, 7.15, 10.92], [3.76, 11.57, 8.48], [6.24, 7.24, 10.73], [11.56, 1.97, 3.39]], "P": [[0.84, 2.7, 10.5], [4.39, 11.18, 9.89], [2.95, 11.4, 2.54], [5.19, 6.48, 11.65], [1.46, 6.42, 7.92], [10.39, 7.37, 11.34], [11.37, 5.18, 9.66], [7.44, 7.89, 4.55], [4.51, 11.79, 7.1]], "Si": [[8.64, 4.43, 8.61], [9.86, 5.5, 1.72], [6.34, 10.05, 5.89], [7.63, 2.42, 3.9], [4.62, 1.76, 11.46], [8.88, 2.33, 6.41], [8.13, 3.26, 1.2], [11.28, 10.88, 5.81], [0.98, 2.81, 3.85], [7.22, 0.5, 0.8], [1.99, 0.33, 5.28], [7.14, 7.09, 1.84], [2.17, 2.19, 1.22], [8.71, 11.36, 7.36], [5.95, 0.03, 3.36], [11.56, 7.84, 6.04], [7.47, 10.93, 10.07], [11.37, 5.35, 4.5], [9.15, 6.21, 6.21], [6.27, 3.96, 10.65], [7.55, 8.1, 11.15], [10.38, 1.31, 4.28]]}}, "density": {"method": "The volume that VASP's r²SCAN+rVV10 gave after the learned potential's quench.", "known_error": "It was 4% from the measured density (root mean square) in 45 oxide glasses and dense films.", "caution": "Some of these results are doubtful; see the notes after them.", "g_per_cm3": 1.97, "notes_on_the_results": {"caution": ["In this cell, 13% of the volume lies over 2.2 Å from any atom, where another cell of this glass has 2%. Such holes can put the density, the conductivity and the dielectric constants far under a dense film's."]}}, "thermal_conductivity": {"method": "Calculated by the harmonic theory of Allen and Feldman, in r²SCAN+rVV10 without spin, by our plane-wave PAW DFT code. That relaxed the cell's atoms again at its volume, to 0.003 eV/Å, and found its force constants by perturbation theory, at 500 eV and Γ. They were interpolated to 4×4×4 wavevectors, with the long-ranged forces of the Born charges. A mode's diffusivity sums its couplings to the others by the heat flux, and we gave that sum's delta function a Gaussian's standard deviation of 1.5 meV, which is four spacings of the lower half of the modes. The modes have Bose–Einstein statistics, and the structure is frozen at every temperature. Anharmonicity, the long free paths of sound waves, any electrons' heat and a film's interfaces are left out.", "known_error": "It usually reads low, and it failed its check on films. For about 55 bulk oxide glasses at room temperature, it gave a median 0.8 of the measured value, and 0.65 to 1.1 for eight in ten. About a quarter of those were measured as diffusivities, which we multiplied by our own heat capacities. For 19 oxide and nitride films the median was 0.8 too, but that range was 0.5 to 1.6, and it predicted the changes between one laboratory's films no better than assuming none. In–Zn and In–Ga–Zn oxides read 0.45 to 0.75, and no oxide of Hf or Zr could be checked. Other temperatures are nearly unchecked, and the cold values can be much lower still, as Si₃N₄'s was at 100 K.", "at_300_k_w_per_m_k": 0.603, "along_x_y_and_z_at_300_k_w_per_m_k": [0.49, 0.594, 0.724], "by_temperature_w_per_m_k": {"100 K": 0.307, "150 K": 0.417, "200 K": 0.497, "250 K": 0.556, "300 K": 0.603, "400 K": 0.669, "500 K": 0.712, "600 K": 0.741}}, "dielectric_response": {"method": "Perturbation theory in r²SCAN+rVV10 by our DFT code, on a shifted 2×2×2 mesh, with the ions' part from the harmonic modes at Γ. One soft mode can dominate that part in a cell.", "known_error": "These weren't themselves checked against measurements. In 356 oxide cells both constants were a median 2% above those of a method in VASP, whose static constant erred by about 25% against measured oxides. That one was 1.6 to 1.8 times too high for five of nine films with much La or Zr, and only 0.4 to 0.6 of the four highest measured constants, those of Nb₂O₅, SrTa₂O₆, LaLuO₃ and a bismuth borate.", "electronic_dielectric_constant": 1.99, "static_dielectric_constant": 3.72, "mean_born_charges_e": {"K": 1.24, "O": -1.5, "P": 3.24, "Si": 3.17}}, "run_times": ["r²SCAN+rVV10 relaxation, perturbation theory with a field and Allen–Feldman sums in our DFT code (99 atoms): 780 s on 16 vCPUs (AMD EPYC)."]}